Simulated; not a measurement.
{"formula": "Bi2Mo3O12", "space_group": "P2_1/c", "property": "a calculation that gave no result", "of": "a U for most anions' p and metals' d shells, and the gap", "method": {"name": "ACBN0, starting from the crystal as relaxed in r²SCAN", "program": "Octopus 16.4", "in_general": "ACBN0 gives most anions' p shells and most metals' filled or filling d shells a U, from their Hartree–Fock energy, self-consistently in PBEsol without spin–orbit coupling. Its orbitals aren't orthogonalised, which can change gaps by 1 eV. A magnet starts from its ground state's order, and its orbitals' states aren't searched. On 67 crystals, four magnetic, our tests missed measured gaps by 0.5 eV on average, and by up to 2.4. Our own scripts read the gaps from them."}, "notes": ["Its times may leave out other runs that it had begun."], "structure": {"cell": {"a": 7.709, "b": 11.463, "c": 11.951, "beta": 114.61}, "sites": [["Bi", "4e", 0.09, 0.1294, 0.4181], ["Bi", "4e", 0.2634, 0.6329, 0.7562], ["Mo", "4e", 0.0435, 0.6139, 0.4191], ["Mo", "4e", 0.2601, 0.1321, 0.8006], ["Mo", "4e", 0.4241, 0.6501, 0.1073], ["O", "4e", 0.0444, 0.2087, 0.8007], ["O", "4e", 0.0606, 0.0542, 0.2394], ["O", "4e", 0.1276, 0.2108, 0.0783], ["O", "4e", 0.1345, 0.5493, 0.5777], ["O", "4e", 0.1564, 0.0584, 0.6603], ["O", "4e", 0.2219, 0.6962, 0.1489], ["O", "4e", 0.2319, 0.7043, 0.4328], ["O", "4e", 0.2962, 0.5606, 0.9791], ["O", "4e", 0.3035, 0.0289, 0.9111], ["O", "4e", 0.3754, 0.2069, 0.4284], ["O", "4e", 0.4568, 0.0503, 0.2799], ["O", "4e", 0.4881, 0.185, 0.7973]], "relaxed_in": "r²SCAN", "starting_structure": "a calculated one from the Materials Project"}, "notes_on_the_results": {"notes": ["The calculation was stopped at our limit on time or memory, which doesn't show that ACBN0 fails here."]}, "run_times": {"this_calculation": ["Octopus, PBEsol ACBN0 self-consistent DFT+U ground state, unfinished (68 atoms, 2×2×2 k-mesh, 46×66×68 real-space grid): 9.8 h on 60 vCPUs (Intel Xeon)."]}}